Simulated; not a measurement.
{"formula": "Y2PtSi", "space_group": "P2_1/m", "property": "plasma frequency and Fermi velocity", "method": {"name": "r²SCAN", "program": "The DFT code and BoltzTraP2 26.3.1", "known_error": "In our tests on 28 metals, its plasma frequencies missed the measured ones by 13% in the median and were mostly too high, most of all in the magnets Fe and FeSn, at 1.7 and 2.6 times the measured."}, "notes": ["BoltzTraP2 interpolated the bands from 2331 irreducible k-points. The sums over the Fermi surface are at 300 K, without spin–orbit coupling. The plasma frequency is Drude's, unscreened. All electrons are taken to have one mean free path λ, which isn't calculated. Correlations that make electrons heavier are left out."], "structure": {"cell": {"a": 5.769, "b": 4.224, "c": 7.894, "beta": 110.59}, "sites": [["Y", "2e", 0.2172, 0.25, 0.4406], ["Y", "2e", 0.2216, 0.25, 0.9163], ["Pt", "2e", 0.6394, 0.25, 0.2855], ["Si", "2e", 0.662, 0.25, 0.7907]], "relaxed_in": "r²SCAN", "starting_structure": "a calculated one from the Alexandria database"}, "values": {"plasma_frequency_eV": 2.26, "rms_fermi_velocity_1e5_m_per_s": 4.2, "resistivity_times_mean_free_path_1e-16_ohm_m2": 43.4, "lowest_plasma_frequency_eV": 1.1, "highest_plasma_frequency_eV": 2.84, "resistivity_times_mean_free_path_along_best_axis_1e-16_ohm_m2": 28.1, "resistivity_times_mean_free_path_along_worst_axis_1e-16_ohm_m2": 139}, "ground_state": {"method": "r²SCAN", "program": "dft", "energy_above_hull_meV_per_atom": 0, "magnetic_order": "none"}, "notes_on_the_results": {"notes": ["The plasma frequency is 2.84 eV along c, 2.46 along b and 1.10 normal to the bc plane, with a root mean square of 2.26. On their own k-mesh, these sums have 0.25 states per eV and atom at the Fermi level.", "The resistivity times λ is 28.1 × 10⁻¹⁶ Ω m² along c, 37.9 along b and 139 normal to the bc plane, with a harmonic mean of 43.4."]}, "run_times": {"this_property": ["r²SCAN single point with band energies, 8 runs (8 atoms, 240 k-points): from 8 s (bands at 320 k-points) to 27 s (bands at 1,165 k-points) on 16 vCPUs (AMD EPYC), summing to 1.9 min.", "BoltzTraP2, band interpolation and Boltzmann transport, 4 runs (8 atoms): from 3 s (7 bands, 320 irreducible k-points) to 25 s (7 bands, 2,331 irreducible k-points) on 4 vCPUs, summing to 36 s.", "Together these used 32 vCPU-minutes."]}}